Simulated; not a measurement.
{"formula": "Ba3Se", "space_group": "R-3m", "property": "orbital make-up of the electronic states", "method": {"name": "r²SCAN+rVV10, with Löwdin's projections of the states", "program": "our DFT code", "known_error": "In our tests on 61 crystals, our DFT code and VASP agreed within 0.05 eV on a centre and 1 point on a share nine times in ten, but another choice of orbitals often changes a share by 10 to 60% of itself, and typically moves a centre by 0.1 eV, or by 0.3 for an early metal's d and 0.7 for a metal's p."}, "notes": ["Our DFT code projects the states on free atoms' orbitals, made orthogonal by Löwdin's method, and our own script averages over energy, so counts and shares are approximate.", "The remaining notes are on the crystal's structure and ground state.", "r²SCAN+rVV10 can give a metal moments that are too large, or that the real one lacks, and can choose the wrong order."], "caution": "The crystal's structure or ground state is in some doubt; see the notes after the results.", "values": {"filled_shells": null, "shares_at_the_fermi_level_percent": null}, "structure": {"cell": {"a": 4.572, "c": 35.138}, "sites": [["Ba", "3a", 0, 0, 0], ["Ba", "6c", 0, 0, 0.2215], ["Se", "3b", 0, 0, 0.5]], "relaxed_in": "r²SCAN+rVV10", "starting_structure": "a calculated one from the Alexandria database"}, "ground_state": {"method": "r²SCAN+rVV10", "program": "our DFT code", "energy_above_hull_meV_per_atom": 79, "magnetic_order": "antiferromagnetic"}, "notes_on_the_results": {"notes": ["A run for this analysis departs from the ground state's: a moment differs by 0.24 μB. So one of the two isn't converged, or they are in different states. For that reason its figures, which follow, don't count as the crystal's values. Filled states per atom, of the shells that this analysis covers, with their centre, and in brackets their mean energies around the 10% and the 90% mark: Ba 5p, 6.0 electrons at −14.71 eV (−15.06 to −14.38); Se 4p, 5.4 electrons at −3.61 eV (−4.00 to −3.29). Energies are from the Fermi level, and states are counted down to −17 eV. A shell may have gaps between its marks, and a little weight in a distant band can pull either one far out.", "A run for this analysis departs from the ground state's: a moment differs by 0.24 μB. So one of the two isn't converged, or they are in different states. For that reason its figures, which follow, don't count as the crystal's values. States at the Fermi level, per eV and per atom of each element: Ba 5d 0.997 and Se 4p 0.070. So the states there are 80% Ba 5d, 2% Se 4p and 19% in other orbitals. The d shell of Ba is wide enough to take in part of its neighbours' states, so its share can be too high. All the states, of both spins, per eV and atom: 0.940 at the Fermi level. Below it they average 0.806 over 0.3 eV and 0.578 over 1.5 eV, and above it 1.044 and 1.275. Within 1.5 eV of the Fermi level, and averaged over about 0.1 eV, that density is highest (1.46) at +1.10 eV. It is lowest (0.21) at the lower end of that range.", "The remaining notes are on the crystal's structure and ground state.", "In its magnetic order, a distortion strains the crystal by up to 0.4% and shifts atoms by up to 0.05 Å, which is averaged out in the structure that is given."]}, "run_times": {"this_property": ["Our DFT code, r²SCAN+rVV10 single point with density of states, 2 runs (16 atoms, 8×8×8 k-mesh, 15×15×15 k-mesh for the density of states, spin-polarised): 1.9 to 2.5 h each on 16 vCPUs (Intel Xeon).", "Our DFT code, r²SCAN+rVV10 single point with density of states, 6 runs (16 atoms, 15×15×15 k-mesh for the density of states, spin-polarised): from 66 min (12×12×12 k-mesh) to 2.8 h (8×8×8 k-mesh) on 32 vCPUs, summing to 11 h.", "Our DFT code, r²SCAN+rVV10 single point with density of states, with its SCF unconverged, 2 runs (16 atoms, 8×8×8 k-mesh, 15×15×15 k-mesh for the density of states, spin-polarised): 48 to 62 min each on 16 vCPUs (AMD EPYC).", "Our DFT code, r²SCAN+rVV10 single point with density of states, with its SCF unconverged, 2 runs (16 atoms, 12×12×12 k-mesh, 15×15×15 k-mesh for the density of states, spin-polarised): 62 to 83 min each on 32 vCPUs (Intel Xeon).", "Our DFT code, r²SCAN+rVV10 single point with density of states, out of memory, 2 runs (16 atoms, 12×12×12 k-mesh, 15×15×15 k-mesh for the density of states, spin-polarised): 12 s each on 32 vCPUs (Intel Xeon).", "Together these used 531 vCPU-hours.", "Of these, the runs added for the analysis of the shells (methods run: r²SCAN+rVV10) used 278 vCPU-hours.", "Of these, the runs added for the analysis of the Fermi level (methods run: r²SCAN+rVV10) used 253 vCPU-hours.", "A calculation may also rest on runs that weren't added for it."]}}